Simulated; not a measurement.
{"material": "Ir(001) on YF₃(010) (β-YF₃ structure)", "family": "metal films on oxides and halides", "design": {"metal": "Ir(001)", "substrate": "YF3(010)"}, "interface": "Ir(001) on YF₃(010) (β-YF₃ structure)", "metal_structure": "fcc", "model": "A clean film on a clean face, at 0 K. It is strained to a common cell with at least six of its atoms to a layer, and never to a smaller one or a multiple of that, even where the two lattices match, so it usually meets the face at many different sites. The work of adhesion is the work to part them, or twice the metal's surface energy if that is less. The contact angle follows from it by the Young–Dupré equation.", "method": "r²SCAN+rVV10 with PAW at 450 eV, in the DFT code. The learned potential PET-MAD searched for the face's reconstruction and the film's placing, and DFT relaxed the lowest that it found, with the ceramic's lower half held and the film's outer layers rigid. There is no dipole correction. Each material's crystal and surface energy, and an insulator's band edges, were calculated once beforehand, and aren't among this design's timed runs.", "check_against_measurements": {"summary": "The work of adhesion was compared with published wetting, mostly read at second hand (Harding 1970, Ogino 1973, Li 1992, Gladkikh 2015, and others). Nearly all is of liquid drops, whose works were divided by 0.78, the median ratio of the liquids' measured tensions to the calculated surface energies. On 46 pairs, changes were 0.73 J/m² off, against 0.84 for predicting none, but changes of substrate alone were no better than predicting none, and Fe, Co and Ni on silica came out about 1 J/m² too low. So the least change is supported only for a change of metal. A single contact angle, fitted to all pairs, does better, at 0.60. Pairs that reacted in the laboratory were left out, though some are allowed here, such as Ti on MgO. The angle was not scored, and the height and the barrier are unchecked. Three pairs that were found later, on Y₂O₃ and BaTiO₃, were missed by 0.4 to 0.6 J/m², and leave those figures nearly as they are. Only 16 of the listed crystals were compared, so the rest are unchecked, as are films of Sb, Bi and compounds.", "properties": {"work of adhesion": {"bar": "missed, with an error in a change of 0.73 J/m² where at most 0.45 was allowed, and 73% of signs right where 80% were needed", "least_change_taken_as_resolved": "0.8 J/m²"}}, "failed": {"a work of adhesion's change between two substrates": "an error in a change of 0.68 J/m², against a bar of 0.45 and 0.60 for predicting no change"}}, "known_limit": "The work to part is the strained film's, while the metal's surface energy is the unstrained one. The contact angle, the cap on the work of adhesion and any interface energy therefore mix the two, and may be biased where the strain changes the film's area by over 5%, as it does in this cell. The size of that bias wasn't calculated.", "work_of_adhesion_J_per_m2": 0.49, "work_to_part_J_per_m2": 0.49, "work_to_part_before_sides_relax_J_per_m2": 0.55, "work_to_part_by_PET_MAD_J_per_m2": 0.05, "given_back_as_sides_relax_J_per_m2": {"film": 0.02, "ceramic": 0.03}, "contact_angle_degrees": 149, "metal_surface_energy_J_per_m2": 3.55, "ceramic_surface_energy_mean_of_both_faces_J_per_m2": 0.81, "first_layer_above_highest_ceramic_atom_angstrom": 2.39, "first_layer_to_nearest_ceramic_atom": {"Ir–F": {"least_angstrom": 2.39, "mean_angstrom": 2.88, "film_atoms": 12, "film_atoms_near_the_least": 4, "near_means_within_angstrom": 0.35}, "Ir–Y": {"least_angstrom": 3.72, "mean_angstrom": 3.98, "film_atoms": 12, "film_atoms_near_the_least": 9, "near_means_within_angstrom": 0.35}}, "in_the_top_angstrom_of_a_cell_of_the_bare_face": "2 F", "area_angstrom2": 83.0, "film_principal_strains": [-0.0017, -0.0575], "angle_as_laid_between_film_shortest_in_plane_bond_and_face_shortest_repeat_degrees": 36.2, "k_mesh": [3, 3, 1], "electron_barrier_with_HSE06_edges_eV": 4.38, "ceramic_HSE06_gap_on_its_mesh_eV": 10.32, "barrier_range_over_the_middle_atoms_eV": 0.08, "barrier_definition": "The bulk's HSE06 conduction edge, lined up on the electrostatic potential at the slab's middle atoms, less the slab's r²SCAN+rVV10 Fermi level. The range is the span of those atoms' line-ups. That span is between single sites of a thin, relaxed slab, and isn't the mean's error. In 173 test designs the innermost atoms alone moved the mean by at most about 0.25 eV.", "bulk_HSE06_and_r2SCAN_edges_seconds_on_16_CPUs": 31, "crystals": ["YF₃ is indexed in Pnma, with a = 6.364 Å, b = 6.838 Å, c = 4.347 Å, as DFT relaxed it. It started from the Crystallography Open Database's entry 4124705, which PET-MAD relaxed first."], "structure_relaxed_by_PET_MAD": {"cell_angstrom": [[4.347, 6.364, 0.0], [-8.694, 6.364, 0.0], [0.0, 0.0, 32.297]], "elements": ["F", "F", "F", "F", "F", "F", "Y", "Y", "Y", "Y", "Y", "Y", "F", "F", "F", "F", "F", "F", "F", "F", "F", "F", "F", "F", "F", "F", "F", "F", "F", "F", "Y", "Y", "Y", "Y", "Y", "Y", "F", "F", "F", "F", "F", "F", "F", "F", "F", "F", "F", "F", "F", "F", "F", "F", "F", "F", "Y", "Y", "Y", "Y", "Y", "Y", "F", "F", "F", "F", "F", "F", "F", "F", "F", "F", "F", "F", "F", "F", "F", "F", "F", "F", "Y", "Y", "Y", "Y", "Y", "Y", "F", "F", "F", "F", "F", "F", "F", "F", "F", "F", "F", "F", "Ir", "Ir", "Ir", "Ir", "Ir", "Ir", "Ir", "Ir", "Ir", "Ir", "Ir", "Ir", "Ir", "Ir", "Ir", "Ir", "Ir", "Ir", "Ir", "Ir", "Ir", "Ir", "Ir", "Ir", "Ir", "Ir", "Ir", "Ir", "Ir", "Ir", "Ir", "Ir", "Ir", "Ir", "Ir", "Ir", "Ir", "Ir", "Ir", "Ir", "Ir", "Ir", "Ir", "Ir", "Ir", "Ir", "Ir", "Ir"], "positions_angstrom": [[-0.607, 7.376, 5.5], [-4.954, 7.376, 5.5], [-0.607, 1.011, 5.5], [-1.57, 10.558, 5.5], [2.777, 4.194, 5.5], [-1.57, 4.194, 5.5], [-4.697, 5.563, 6.757], [-4.697, 11.927, 6.757], [-0.35, 5.563, 6.757], [-1.827, 8.745, 6.757], [-6.174, 8.745, 6.757], [-1.827, 2.38, 6.757], [-3.895, 9.683, 6.714], [0.452, 3.318, 6.714], [-3.895, 3.318, 6.714], [-2.629, 6.5, 6.714], [-6.976, 6.5, 6.714], [1.718, 6.5, 6.714], [-1.617, 10.6, 8.074], [2.73, 4.236, 8.074], [-1.617, 4.236, 8.074], [-0.559, 7.418, 8.074], [-4.906, 7.418, 8.074], [-0.559, 1.054, 8.074], [-2.703, 8.503, 8.891], [-7.05, 8.503, 8.891], [-2.703, 2.139, 8.891], [-3.82, 11.685, 8.892], [0.527, 5.321, 8.892], [-3.82, 5.321, 8.892], [-4.066, 7.196, 10.19], [0.281, 0.831, 10.19], [0.281, 7.196, 10.19], [-2.457, 10.378, 10.19], [1.89, 4.013, 10.19], [-2.456, 4.013, 10.19], [-0.378, 9.407, 10.198], [-4.725, 9.407, 10.198], [-0.378, 3.042, 10.198], [-6.144, 6.225, 10.198], [2.55, 6.225, 10.198], [-1.797, 6.225, 10.198], [-3.833, 11.672, 11.468], [0.514, 5.308, 11.468], [-3.833, 5.308, 11.468], [-2.687, 8.49, 11.468], [-7.034, 8.49, 11.468], [-2.687, 2.126, 11.468], [-0.504, 7.41, 12.374], [-4.85, 7.412, 12.378], [-0.505, 1.045, 12.373], [-1.667, 10.594, 12.374], [2.675, 4.227, 12.38], [-1.666, 4.227, 12.373], [-4.612, 5.511, 13.627], [-4.613, 11.873, 13.625], [-0.265, 5.509, 13.624], [-1.908, 8.696, 13.623], [-6.255, 8.693, 13.633], [-1.906, 2.327, 13.623], [-3.974, 9.666, 13.64], [0.374, 3.3, 13.65], [-3.97, 3.303, 13.645], [-2.544, 6.483, 13.651], [-6.891, 6.486, 13.642], [1.803, 6.482, 13.649], [-1.636, 10.572, 14.954], [2.714, 4.203, 14.971], [-1.646, 4.208, 14.954], [-0.525, 7.392, 14.95], [-4.878, 7.388, 14.959], [-0.525, 1.025, 14.953], [-2.728, 8.491, 15.781], [-7.067, 8.484, 15.811], [-2.715, 2.116, 15.787], [-3.78, 11.667, 15.78], [0.554, 5.292, 15.791], [-3.797, 5.3, 15.802], [-4.021, 7.172, 17.084], [0.308, 0.796, 17.082], [0.313, 7.169, 17.065], [-2.482, 10.355, 17.091], [1.858, 3.989, 17.11], [-2.484, 3.984, 17.083], [-0.413, 9.415, 17.154], [-4.791, 9.386, 17.184], [-0.436, 3.039, 17.165], [-6.064, 6.214, 17.179], [2.601, 6.217, 17.153], [-1.736, 6.215, 17.14], [-3.777, 11.694, 18.321], [0.561, 5.355, 18.353], [-3.728, 5.337, 18.383], [-2.725, 8.505, 18.33], [-7.134, 8.511, 18.386], [-2.749, 2.13, 18.353], [-7.638, 18.118, 20.98], [-5.484, 16.538, 21.016], [-3.322, 14.952, 20.978], [-9.819, 19.714, 21.011], [-9.119, 15.999, 21.015], [-6.923, 14.418, 20.986], [-4.76, 12.813, 21.005], [-11.258, 17.59, 21.008], [-6.19, 20.253, 21.002], [-4.036, 18.649, 20.992], [-1.845, 17.074, 21.008], [-8.392, 21.841, 21.009], [-8.015, 19.982, 22.913], [-5.85, 18.396, 22.905], [-3.663, 16.798, 22.917], [-1.496, 15.209, 22.906], [-9.464, 17.863, 22.909], [-7.292, 16.27, 22.918], [-5.109, 14.676, 22.902], [-2.946, 13.092, 22.913], [-10.915, 15.739, 22.917], [-8.734, 14.142, 22.91], [-6.57, 12.566, 22.911], [-4.39, 10.967, 22.916], [-7.653, 18.127, 24.88], [-5.48, 16.536, 24.88], [-3.306, 14.944, 24.88], [-9.826, 19.718, 24.88], [-9.102, 16.005, 24.88], [-6.929, 14.414, 24.88], [-4.755, 12.823, 24.88], [-11.276, 17.596, 24.88], [-6.204, 20.248, 24.88], [-4.031, 18.657, 24.88], [-1.857, 17.066, 24.88], [-8.378, 21.839, 24.88], [-8.015, 19.983, 26.797], [-5.842, 18.392, 26.797], [-3.668, 16.801, 26.797], [-1.495, 15.21, 26.797], [-9.464, 17.861, 26.797], [-7.291, 16.27, 26.797], [-5.117, 14.679, 26.797], [-2.944, 13.088, 26.797], [-10.913, 15.74, 26.797], [-8.74, 14.149, 26.797], [-6.566, 12.558, 26.797], [-4.393, 10.967, 26.797]]}, "structure_relaxed_by_DFT": {"cell_angstrom": [[4.347, 6.364, 0.0], [-8.694, 6.364, 0.0], [0.0, 0.0, 32.297]], "elements": ["F", "F", "F", "F", "F", "F", "Y", "Y", "Y", "Y", "Y", "Y", "F", "F", "F", "F", "F", "F", "F", "F", "F", "F", "F", "F", "F", "F", "F", "F", "F", "F", "Y", "Y", "Y", "Y", "Y", "Y", "F", "F", "F", "F", "F", "F", "F", "F", "F", "F", "F", "F", "F", "F", "F", "F", "F", "F", "Y", "Y", "Y", "Y", "Y", "Y", "F", "F", "F", "F", "F", "F", "F", "F", "F", "F", "F", "F", "F", "F", "F", "F", "F", "F", "Y", "Y", "Y", "Y", "Y", "Y", "F", "F", "F", "F", "F", "F", "F", "F", "F", "F", "F", "F", "Ir", "Ir", "Ir", "Ir", "Ir", "Ir", "Ir", "Ir", "Ir", "Ir", "Ir", "Ir", "Ir", "Ir", "Ir", "Ir", "Ir", "Ir", "Ir", "Ir", "Ir", "Ir", "Ir", "Ir", "Ir", "Ir", "Ir", "Ir", "Ir", "Ir", "Ir", "Ir", "Ir", "Ir", "Ir", "Ir", "Ir", "Ir", "Ir", "Ir", "Ir", "Ir", "Ir", "Ir", "Ir", "Ir", "Ir", "Ir"], "positions_angstrom": [[-0.607, 7.376, 5.5], [-4.954, 7.376, 5.5], [-0.607, 1.011, 5.5], [-1.57, 10.558, 5.5], [2.777, 4.194, 5.5], [-1.57, 4.194, 5.5], [-4.697, 5.563, 6.757], [-4.697, 11.927, 6.757], [-0.35, 5.563, 6.757], [-1.827, 8.745, 6.757], [-6.174, 8.745, 6.757], [-1.827, 2.38, 6.757], [-3.895, 9.683, 6.714], [0.452, 3.318, 6.714], [-3.895, 3.318, 6.714], [-2.629, 6.5, 6.714], [-6.976, 6.5, 6.714], [1.718, 6.5, 6.714], [-1.617, 10.6, 8.074], [2.73, 4.236, 8.074], [-1.617, 4.236, 8.074], [-0.559, 7.418, 8.074], [-4.906, 7.418, 8.074], [-0.559, 1.054, 8.074], [-2.703, 8.503, 8.891], [-7.05, 8.503, 8.891], [-2.703, 2.139, 8.891], [-3.82, 11.685, 8.892], [0.527, 5.321, 8.892], [-3.82, 5.321, 8.892], [-4.066, 7.196, 10.19], [0.281, 0.831, 10.19], [0.281, 7.196, 10.19], [-2.457, 10.378, 10.19], [1.89, 4.013, 10.19], [-2.456, 4.013, 10.19], [-0.378, 9.407, 10.198], [-4.725, 9.407, 10.198], [-0.378, 3.042, 10.198], [-6.144, 6.225, 10.198], [2.55, 6.225, 10.198], [-1.797, 6.225, 10.198], [-3.833, 11.672, 11.468], [0.514, 5.308, 11.468], [-3.833, 5.308, 11.468], [-2.687, 8.49, 11.468], [-7.034, 8.49, 11.468], [-2.687, 2.126, 11.468], [-0.51, 7.417, 12.341], [-4.854, 7.42, 12.347], [-0.511, 1.056, 12.342], [-1.665, 10.606, 12.343], [2.675, 4.237, 12.349], [-1.663, 4.238, 12.343], [-4.62, 5.528, 13.614], [-4.627, 11.892, 13.609], [-0.275, 5.527, 13.611], [-1.899, 8.715, 13.602], [-6.246, 8.712, 13.621], [-1.896, 2.349, 13.608], [-3.975, 9.682, 13.604], [0.375, 3.316, 13.616], [-3.967, 3.319, 13.605], [-2.547, 6.498, 13.617], [-6.897, 6.505, 13.608], [1.798, 6.502, 13.616], [-1.629, 10.584, 14.915], [2.706, 4.221, 14.932], [-1.646, 4.226, 14.916], [-0.523, 7.416, 14.903], [-4.879, 7.4, 14.917], [-0.527, 1.048, 14.911], [-2.728, 8.499, 15.716], [-7.064, 8.494, 15.77], [-2.716, 2.133, 15.742], [-3.778, 11.672, 15.709], [0.548, 5.303, 15.742], [-3.8, 5.298, 15.762], [-4.039, 7.178, 17.039], [0.289, 0.797, 17.034], [0.288, 7.186, 17.017], [-2.469, 10.356, 17.046], [1.872, 4.001, 17.082], [-2.456, 3.989, 17.056], [-0.385, 9.426, 17.105], [-4.785, 9.376, 17.096], [-0.417, 3.052, 17.087], [-6.083, 6.217, 17.1], [2.581, 6.213, 17.061], [-1.751, 6.213, 17.047], [-3.821, 11.671, 18.202], [0.511, 5.375, 18.272], [-3.731, 5.341, 18.321], [-2.68, 8.472, 18.216], [-7.135, 8.494, 18.318], [-2.694, 2.081, 18.277], [-7.635, 18.118, 20.667], [-5.488, 16.542, 20.733], [-3.323, 14.961, 20.664], [-9.814, 19.715, 20.73], [-9.125, 16.005, 20.736], [-6.922, 14.418, 20.674], [-4.763, 12.825, 20.721], [-11.246, 17.585, 20.715], [-6.185, 20.247, 20.717], [-4.031, 18.656, 20.684], [-1.836, 17.071, 20.73], [-8.402, 21.85, 20.718], [-8.012, 19.978, 22.604], [-5.854, 18.392, 22.577], [-3.66, 16.799, 22.597], [-1.49, 15.209, 22.591], [-9.467, 17.862, 22.593], [-7.292, 16.272, 22.601], [-5.102, 14.681, 22.572], [-2.947, 13.096, 22.601], [-10.912, 15.737, 22.605], [-8.728, 14.139, 22.59], [-6.575, 12.571, 22.594], [-4.39, 10.972, 22.603], [-7.652, 18.127, 24.583], [-5.478, 16.536, 24.583], [-3.305, 14.945, 24.583], [-9.825, 19.718, 24.583], [-9.101, 16.005, 24.583], [-6.927, 14.414, 24.583], [-4.754, 12.823, 24.583], [-11.274, 17.596, 24.583], [-6.203, 20.248, 24.583], [-4.029, 18.657, 24.583], [-1.856, 17.066, 24.583], [-8.376, 21.839, 24.583], [-8.014, 19.983, 26.5], [-5.84, 18.392, 26.5], [-3.667, 16.801, 26.5], [-1.494, 15.21, 26.5], [-9.463, 17.862, 26.5], [-7.289, 16.27, 26.5], [-5.116, 14.679, 26.5], [-2.943, 13.088, 26.5], [-10.912, 15.74, 26.5], [-8.738, 14.149, 26.5], [-6.565, 12.558, 26.5], [-4.392, 10.967, 26.5]]}, "run_times": ["search of a film's placings with PET-MAD (144 atoms): 78 s on 16 vCPUs (Intel Xeon).", "r²SCAN+rVV10 relaxation of a slab, 5 runs (48 to 144 atoms): 41 to 667 s each on 16 vCPUs (AMD EPYC, Intel Xeon).", "r²SCAN+rVV10 levels of a slab (144 atoms): 121 s on 16 vCPUs (AMD EPYC)."]}